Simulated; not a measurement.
{"formula": "LaY2PuS4", "space_group": "P2/m", "property": "Bader charges", "method": {"name": "r²SCAN, with Bader's analysis of the density", "program": "our DFT code", "known_error": "In our tests on over 100 crystals, our DFT code's and VASP's mean charges of an element differed by 0.01 e in the median, and by about 0.3 e at most, in perchlorates, where our DFT code's match a calculation with all the electrons."}, "notes": ["A Bader charge is not an oxidation state: in a salt it's usually smaller, and in an alloy it also counts how the atoms share the space.", "Our own script averages the atoms' charges, and gives any maximum of the density on a bond between two like atoms of a non-metal or metalloid to those atoms.", "Electrons between the atoms, as in an electride, count as an atom's unless the density has a maximum there.", "The values leave out spin–orbit coupling.", "The remaining notes are on the crystal's structure and ground state.", "A partly filled 5f shell has several states in r²SCAN, and a calculation can end in one that is up to 0.1 eV per atom above the lowest, with another gap and another ranking of the magnetic orders. In our tests, r²SCAN's volumes for metals with moments on plutonium ran from 6% too small to 10% too large.", "The ground state's moments on plutonium are the spins alone, without the orbital moments that spin–orbit coupling brings. The real moments on plutonium, and their order, may be quite different, and in many such metals they vanish.", "DFT can miss strong correlation in the 5f bands of plutonium, so the real states at the Fermi level may be quite different.", "r²SCAN can give a metal moments that are too large, or that the real one lacks, and can choose the wrong order."], "values": {"mean_charges_e": {"La": 1.51, "Y": 1.8, "Pu": 1.36, "S": -1.62}, "mean_basin_volumes_Å3": {"La": 22.1, "Y": 15.2, "Pu": 22.1, "S": 26.5}}, "structure": {"cell": {"a": 6.89, "b": 3.975, "c": 6.983, "beta": 109.2}, "sites": [["La", "1a", 0, 0, 0], ["Y", "1f", 0, 0.5, 0.5], ["Y", "1g", 0.5, 0, 0.5], ["Pu", "1e", 0.5, 0.5, 0], ["S", "2m", 0.2504, 0, 0.7368], ["S", "2n", 0.2605, 0.5, 0.2671]], "relaxed_in": "r²SCAN", "starting_structure": "a calculated one from the Alexandria database"}, "ground_state": {"method": "r²SCAN", "program": "our DFT code", "energy_above_hull_meV_per_atom": 5, "magnetic_order": "antiferromagnetic"}, "run_times": {"this_property": ["Our DFT code, r²SCAN single point with Bader charges (16 atoms, 264 k-points, spin-polarised): 37 s on 16 vCPUs (AMD EPYC)."]}}